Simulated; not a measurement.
{"film": "amorphous In–Zn oxide (In:Zn = 5:1)", "defect": "one H in an oxygen vacancy", "method": "Plane-wave PAW DFT in VASP 6.6.1, with the potentials In_d, Ga_d_GW, Zn, O and H, at 450 eV, in a periodic amorphous cell of about 72 metal atoms, made self-consistent at the one k-point (¼, ¼, ¼). Each run begins with a rough one in PBEsol, which in a charged cell gives a BRMIX warning, as it starts from neutral atoms. Every run is a single point at a structure that r²SCAN relaxed in our DFT code, in a cell that a learned potential had quenched. A defect's structure is a minimum from a search about one site. It needn't be the lowest there, nor its charge the stable one. The cell has one defect for about 100 O, and a uniform background cancels any charge. Its O are matched to the perfect film's by the least movement, which also names any vacant site, and a distance from the defect is from the nearest of that site and its H. r²SCAN and LAK are meta-GGAs, and HSE06 is a screened hybrid. A quadrupole coupling, as NMR sees it, is C_Q = eQV_zz/h, where V_zz is the largest principal value in size of the electric field gradient at the nucleus, with the atoms at rest and no spin. η is that tensor's asymmetry, from 0 to 1, and near 1 the sign of C_Q means little. Q is 2.85783 for ²H, −25.58 for ¹⁷O, 772 for ¹¹⁵In, 107 for ⁷¹Ga and 122 for ⁶⁷Zn, in mb (Pyykkö, Mol. Phys. 116, 1328, 2018), the last good to 8%. The cores are frozen, so their polarisation is left out. The atoms described are any H, any hydroxyl's O, the nearest metal to any H on metal and, where electrons are trapped, the nearby metal or pair of metals whose spheres gain most s electrons in r²SCAN. Beside an H, those must also match the metals that hold the electrons in our DFT code. If that leaves no O or no metal, the most changed one is added, which is that within 4 Å whose 1s level the defect moves most, up or down. In, Ga and Zn count as bonded to O within 2.65, 2.35 and 2.5 Å, and to H within 2.45, 2.2 and 2.25, and H to O within 1.3.", "film's_making": "The film is modelled by 7 cubic, periodic and stoichiometric cells of 174 atoms, with no surface and no hydrogen of their own. A learned potential cooled each from a melt, at 30 K/ps from 1,900 to 700 K, at no pressure. Most compositions were cooled more slowly, but those like this one then tend to crystallise. 1 more of this film's cells was dropped for beginning to crystallise. r²SCAN relaxed the cells to zero pressure, though a cube keeps a shear stress of about 1 GPa, and aged them: it put a vacancy (neutral, and +2) or a proton at each O, or a hydride beside each metal atom, relaxed, undid that and relaxed again, and kept any form that was over 0.04 eV lower with no O–O or metal–metal bond. A wider search can still find lower ones. A sputtered or ALD film isn't made so, and its structure may differ.", "known_errors": "Against PySCF's r²SCAN with all electrons in 11 small molecules, the gradients at In, Ga and Zn were on average 10 to 12% too small with the usual potentials, and 2 to 4% with semicore ones, which free the next s and p shells. With either they were about 4% too small at O, and 3% too large at H. In four cells of amorphous InGaZnO₄, semicore potentials raised In's by 10%, Ga's by 9% and Zn's by 4%. No value here is corrected for that. In five defects' cells with the usual potentials, a cutoff of 600 eV or four k-points moved an element's in r²SCAN by under 1% on average. No larger cell was tried, and no second code has repeated a film.", "lab_check": "Against seven measured couplings of Zn, Ga and O in crystalline oxides and hydroxides, r²SCAN's median miss was 20%, which misses our bar of 15%, LAK's 20% and HSE06's 18%. r²SCAN's were 20 to 26% too small at three Ga, 43% at the one Zn, and up to 17% too large at three O. With semicore potentials, which we tried afterwards, its median miss was 18%. We found none at In or H, or in a film.", "series": "Quadrupole couplings: single H atoms in oxygen vacancies in amorphous In–Zn oxide (In:Zn = 5:1)", "cell": {"name": "cell 6, site 100", "atoms_with_no_defect": "In60 Zn12 O102", "side_Å": 13.24, "film's_density_g/cm³": 6.63}, "charge": "+1", "hydrogen_is": "H on metal", "metals_about_the_vacant_site_in_the_perfect_film": "In2Zn", "atoms_within_4_Å_of_the_defect_or_described_below,_by_their_numbers_in_this_cell,_xyz_in_Å": "the vacant site: -0.44 0.01 0.31; H 173: 0.00 0.00 0.00; Zn 69: -0.37 -0.82 -1.35; In 8: 1.39 1.29 0.15; In 38: -2.99 0.20 0.42; O 156: -0.42 -2.22 1.61; O 145: -2.19 0.09 -1.61; Zn 65: -1.18 1.17 2.58; O 86: 0.56 1.83 2.09; O 168: -0.06 2.81 -0.38; O 137: 2.33 -0.34 1.61; O 77: 2.19 -1.78 -0.70; O 89: -2.52 -0.30 2.47; O 102: 0.61 -0.32 -3.01; O 129: -2.57 2.07 1.24; O 153: -0.55 -2.81 -1.38; In 9: 1.63 -2.33 1.50; O 88: 3.01 0.89 -1.11; O 122: -3.24 -1.87 -0.09; In 13: -1.77 -3.41 0.41; In 47: -1.49 -1.91 3.45; In 50: 2.71 -0.87 -2.57; In 35: 1.76 0.70 3.43; Zn 60: 1.41 -3.46 -1.37; O 106: -0.17 0.02 4.29", "about_this_form": ["The film doesn't go back once this defect is undone, so its changes include a lasting rearrangement."], "nuclei": [{"nucleus": "²H of atom 173", "is": "an H on metal", "neighbours_(and_how_many_O_each_metal_has)": "Zn at 1.62 Å (3 O), In at 1.90 Å (5 O); nearest O at 2.72 and 2.77 Å", "C_Q_MHz": {"r²SCAN": 0.068, "LAK": 0.07, "HSE06": 0.069}, "η": {"r²SCAN": 0.36, "LAK": 0.35, "HSE06": 0.37}}, {"nucleus": "¹⁷O of atom 122", "is": "the most changed O within 4 Å", "neighbours_(and_how_many_O_each_metal_has)": "In at 2.15 Å (5 O), In at 2.19 Å (6 O), In at 2.19 Å (6 O), In at 2.38 Å (6 O)", "from_the_defect_Å": 3.39, "in_the_perfect_film": "In at 2.09 Å (5 O), In at 2.09 Å (6 O), In at 2.11 Å (6 O)", "moved_from_there_Å": 0.36, "in_the_perfect_film_in_r²SCAN": {"C_Q_MHz": 3.77, "η": 0.82}, "C_Q_MHz": {"r²SCAN": -1.75, "LAK": -1.63, "HSE06": -1.91}, "η": {"r²SCAN": 0.19, "LAK": 0.13, "HSE06": 0.2}}, {"nucleus": "⁶⁷Zn of atom 69", "is": "the nearest metal to an H on metal", "neighbours": "O at 1.99, 2.00 and 2.06 Å; H at 1.62 Å; nearest metal In at 3.13 Å", "from_the_defect_Å": 1.62, "in_the_perfect_film": "O at 1.90, 1.97, 2.00 and 2.11 Å; nearest metal In at 3.00 Å", "moved_from_there_Å": 0.16, "in_the_perfect_film_in_r²SCAN": {"C_Q_MHz": 22.7, "η": 0.71}, "C_Q_MHz": {"r²SCAN": -12.8, "LAK": -13.2, "HSE06": -13.4}, "η": {"r²SCAN": 0.74, "LAK": 0.72, "HSE06": 0.71}}], "other_atoms_within_4_Å": {"columns": "the atom (and its neighbours), its distance from the defect in Å, C_Q in MHz in the perfect film in r²SCAN, the same here in r²SCAN, LAK and HSE06, and η here in r²SCAN", "rows": ["In 8 (5 O and 1 H, was 6 O) 1.90 -241 -187 -186 -197 0.68", "In 38 (5 O, was 6 O) 2.55 -191 -235 -234 -249 0.60", "O 156 (In3, was In4) 2.58 3.64 5.43 5.07 5.72 0.19", "O 145 (In3Zn) 2.59 -1.20 0.63 0.58 -0.72 0.95", "Zn 65 (5 O, was 4 O) 2.65 -22.7 -19.6 -20.0 -20.5 0.41", "O 86 (In3Zn) 2.74 2.12 2.19 2.05 2.28 0.22", "O 168 (In3, was In4) 2.84 3.36 3.31 3.07 3.51 0.58", "O 137 (In4) 2.85 4.00 4.07 3.82 4.28 0.55", "O 77 (In3Zn) 2.91 4.19 4.59 4.32 4.81 0.56", "O 89 (In3Zn) 3.02 3.54 2.72 2.60 2.87 0.53", "O 102 (In3Zn) 3.09 3.80 3.87 3.58 4.11 0.33", "O 129 (In2Zn2) 3.10 -2.88 -3.58 -3.34 -3.83 0.63", "O 153 (InZn3) 3.18 -1.03 0.44 0.43 0.51 0.48", "In 9 (5 O) 3.22 -206 -110 -108 -117 0.69", "O 88 (In4) 3.33 -4.27 -3.73 -3.54 -3.88 0.34", "In 13 (6 O) 3.67 180 107 106 113 0.47", "In 47 (6 O) 3.83 243 259 258 270 0.34", "In 50 (6 O) 3.83 102 119 119 127 0.94", "In 35 (5 O) 3.88 222 -194 -191 -205 0.97", "Zn 60 (4 O) 3.98 23.7 -24.3 -24.8 -25.3 0.90", "O 106 (In3Zn2, was In3Zn) 3.99 0.97 -0.78 -0.74 0.81 0.76"]}, "run_times": ["r²SCAN ground state, with core levels and field gradients, in VASP, 2 runs (174 atoms): 502 to 717 s each on 16 vCPUs (AMD EPYC, Intel Xeon).", "LAK ground state, with core levels and field gradients, in VASP (174 atoms): 850 s on 16 vCPUs (AMD EPYC).", "HSE06 ground state, with core levels and field gradients, in VASP (174 atoms): 3,282 s on 16 vCPUs (AMD EPYC)."]}